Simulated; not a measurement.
{"what": "Modifying a surface, as before an etch: added I, on bare Ge(100), with buckled dimers (p(2×2))", "coverage": "4 I atoms in the cell, which is 3.1 per nm², or 1/2 for each (1×1) cell of the unreconstructed face", "series": "The coverage changes, through 2, 4, 6, 8, 10, 12 and 16 in the cell.", "method": "Plane-wave PAW DFT in our DFT code, with a smooth cutoff centred on 570 eV, a Γ-centred 3×3 mesh, a dipole correction, and Gaussian smearing of 0.02 eV, extrapolated to zero. Slabs and gases were relaxed in r²SCAN+rVV10. RPBE, rev-vdW-DF2 and HSE06 are single points on the r²SCAN+rVV10 structures and lattice, and of those only rev-vdW-DF2 has dispersion. The cell keeps the untreated lattice, so a modified layer can be strained. Energies have no zero-point, thermal or spin–orbit terms, and none is a barrier. Each slab's energy had a search for lower electronic states, spin-polarised ones included (a lighter one in HSE06). Each gas is the lowest of a few shapes, in each functional's own lowest spin, which needn't be the measured ground state.", "starting_surface": "Ge₅₆H₁₆, over 128.0 Å². The slab was cut from the bulk crystal, with 7 atomic layers and an H-capped back. The lowest 2 layers and their H are held. The p(2×2) buckling stands in for the real face's closely related c(4×2).", "search": "Basin hopping with short anneals, on the learned potentials PET-MAD-XS and PET-MAD-S (1.6), which have no spin, tried 5,840 structures, with the added atoms on the surface, in its bonds and beneath it. The lowest structures on like materials and with other added elements were also tried here, first on a learned potential. The structure shown was missed by this coverage's own search, and made from the lowest with another element in the added one's place. The surface's own atoms could move, but none was added or lost. A structure didn't count if a molecule had come off, if two like added atoms had bonded, if one lay among the held atoms, or if it stood over 6 Å above the starting top. DFT calculated 18 of them and relaxed 11, with PET-MAD-S choosing the optimiser's steps. The lowest in this cell needn't be the real surface's form, nor one that it can reach.", "known_errors": "This kind's check against measurements passed for structures, and missed for energies and levels. In r²SCAN+rVV10, 25 bond lengths of adatoms on metals, Si and Ge were off by a mean 1.3% (0.03 Å), and the commonest site was right in all 30 layers, though for I on Ni(100) the lowest structure was a rebuilt one, and not the measured overlayer. It overbound H, O, Cl and I on metals by a mean 12% of the bond to the free atom (0.41 eV in 14 cases, against a mark of 8%), and by 28% in the four with a halogen. On those 14, rev-vdW-DF2 erred by 12% and RPBE by 5%. They take the lowest calculated coverage, which can be below the measured one. In r²SCAN+rVV10, eight changes of a work function, ionisation energy or electron affinity were off by a mean 38% (0.51 eV, against a mark of 25%), and 11 of 12 measured signs were right. The largest error was 87% (2.6 eV), for O on diamond, where the search found a rebuilt layer that the real surface needn't have. No binding energy was checked on a semiconductor. Against nine measured enthalpies of reactions among main-group gases, the bare electronic energies were off by a mean 2% (0.16 eV) in r²SCAN+rVV10, 8% in RPBE, 5% in rev-vdW-DF2 and 2% in HSE06. Against four of tungsten's fluorides, which also lack spin–orbit coupling, r²SCAN+rVV10 overbound by a mean 7% (0.9 eV). Removal energies haven't been checked against measurements, and aren't etch rates. They can jump by several eV between coverages, with how well the hole heals. Of about 1,600 whose remaining atoms another calculation also reached, a fifth were over 10% lower with the rest in its lowest known form. RPBE's removal energies can be far below the others'. In one test each on Si, TiN and HfO₂, relaxing the slabs in RPBE at its own volume raised them by 1, 5 and 19% (up to 0.65 eV), which closed under a fifth of that difference. A second search, twice as hard and from another seed, ended over 0.05 eV a cell above or below the first in 3 of 78 plain overlayers, and in 33 of 76 rebuilt layers. Those 33 differed by a median 3% of the mean reaction energy (0.04 eV), and four by over 10%. On the same structures and one k-point, VASP differed from our DFT code by a mean 0.7% in both 173 reaction energies (0.01 eV) and 100 removal energies (0.03 eV).", "lowest_structure_in_r²SCAN+rVV10": "The added atoms lie on the surface, and break none of its back bonds.", "reaction_energies_eV (negative is downhill)": [{"reaction": "1/2 I₂(g) → I(surface)", "mean_from_the_starting_surface": {"r²SCAN+rVV10": -1.68, "RPBE": -1.16, "rev-vdW-DF2": -1.47, "HSE06": -1.46}, "methods_on_its_sign": "they agree", "mean_from_2_to_4_in_the_cell": {"r²SCAN+rVV10": -1.68, "RPBE": -1.13, "rev-vdW-DF2": -1.46, "HSE06": -1.44}}, {"reaction": "I(g) → I(surface)", "mean_from_the_starting_surface": {"r²SCAN+rVV10": -2.73, "RPBE": -2.16, "rev-vdW-DF2": -2.59, "HSE06": -2.5}, "methods_on_its_sign": "they agree"}, {"reaction": "HI(g) → I(surface) + 1/2 H₂(g)", "mean_from_the_starting_surface": {"r²SCAN+rVV10": -1.64, "RPBE": -1.13, "rev-vdW-DF2": -1.46, "HSE06": -1.38}, "methods_on_its_sign": "they agree"}], "taking_off_an_atom": {"about": "The energy to take one atom of the surface into the gas, alone or with ligands from within 5 Å. PET-MAD-S ranked up to 12 unlike atoms that have enough within that reach, mostly with only their own and the nearest others, and DFT relaxed what the easiest of those left behind. That had no further search, so each value is an upper bound on its reaction's energy in this cell. A lone atom was taken from a modified site. Bonds and moves are net changes, since a like atom can drop into the hole. Only these products were tried.", "from_this_surface": [{"leaves_as": "GeI(g)", "its_unpaired_electrons_in_r²SCAN+rVV10": 1, "energy_eV": {"r²SCAN+rVV10": 4.37, "RPBE": 3.05, "rev-vdW-DF2": 3.65, "HSE06": 4.13}, "methods_on_the_sign": "they agree", "bonds_cut": {"Ge–Ge": 3}, "net_bonds_gained_by_the_rest": {"Ge–I": 1}, "its_ligands": "It had 1 of its 1 ligand already.", "atoms_tried": 7, "largest_move_of_the_rest_Å": 2.47}, {"leaves_as": "GeI₂(g)", "its_unpaired_electrons_in_r²SCAN+rVV10": 0, "energy_eV": {"r²SCAN+rVV10": 3.92, "RPBE": 2.28, "rev-vdW-DF2": 3.03, "HSE06": 3.52}, "methods_on_the_sign": "they agree", "bonds_cut": {"Ge–Ge": 3, "Ge–I": 2}, "net_bonds_gained_by_the_rest": {"Ge–I": 1}, "its_ligands": "It had none of its 2 ligands, and took 2 from other atoms.", "atoms_tried": 4, "largest_move_of_the_rest_Å": 1.48}], "from_the_starting_surface": [{"leaves_as": "Ge(g)", "its_unpaired_electrons_in_r²SCAN+rVV10": 2, "energy_eV": {"r²SCAN+rVV10": 5.17, "RPBE": 4.04, "rev-vdW-DF2": 4.58, "HSE06": 4.93}, "methods_on_the_sign": "they agree", "bonds_cut": {"Ge–Ge": 3}, "atoms_tried": 4, "largest_move_of_the_rest_Å": 0.74}]}, "the_modified_layer": {"about": "All in r²SCAN+rVV10, as means over each group. For the surface's own atoms, two numbers are the values before and after the modification. Bonds are judged by distance. A back bond joins two of the starting surface's atoms, other than H and terminal groups, and counts as broken once it's 25% longer or another atom has gone into it. ICOHP (more negative for a stronger covalent bond, and not a bond energy) and the bond order ICOBI come from our DFT code's own, still provisional projection, and compare only between bonds of the same elements. Bader's charges are left out where their basins are in doubt. Löwdin's depend on the projection, and show only trends.", "added_atoms": [{"atoms": "4 I, bonded to 1 Ge", "height_over_those_Å": 2.34, "Bader_charge_e": -0.32, "Löwdin_charge_e": -0.08, "I–Ge": {"length_Å": 2.538, "ICOHP_eV": -5.07, "ICOBI": 0.95}}], "lowest_and_highest_added_atom_over_the_starting_top_Å": [1.91, 1.92], "mean_distance_to_the_nearest_like_added_atom_Å": {"I": 4.4}, "the_surface's_atoms": [{"atoms": "4 Ge, bonded to 1 I of the added atoms", "rise_Å": -0.01, "Bader_charge_e": [0.07, 0.26], "change_of_Löwdin_charge_e": 0.07, "back_bonds_an_atom": {"before": 3.0, "kept": 3.0}, "kept_back_bonds": {"to": "Ge", "length_Å": [2.5, 2.486], "ICOHP_eV": [-4.86, -4.86], "ICOBI": [0.904, 0.835]}}], "broken_back_bonds_in_the_cell": 0}, "levels_eV": {"about": "The edges are the highest filled and lowest empty levels on the mesh, from the vacuum over the top face. The whole slab's are often states of its untreated back, so the upper half's take only levels with a third or more of their weight above about the starting slab's middle, and can jump by 1 eV or more as a level crosses that share. They are a thin slab's, which may be surface states, and aren't the bulk's ionisation energy or electron affinity.", "edges": {"r²SCAN+rVV10": {"before": {"whole_slab": [-4.97, -4.65], "upper_half": [-4.97, -4.65]}, "after": {"whole_slab": [-5.52, -4.81], "upper_half": [-5.52, -4.81]}}, "HSE06": {"before": {"whole_slab": [-5.07, -4.41], "upper_half": [-5.07, -4.41]}, "after": {"whole_slab": [-5.71, -4.62], "upper_half": [-5.71, -4.62]}}}, "rise_of_the_vacuum_level_over_the_held_atoms'_potential": {"r²SCAN+rVV10": 0.52, "RPBE": 0.56, "rev-vdW-DF2": 0.55, "HSE06": 0.6}}, "other_structures": {"others_that_r²SCAN+rVV10_relaxed_to_within_0.01_to_0.2_eV_a_cell": 0, "some_with_other_sites_or_bonds (which needn't be the next lowest)": [{"r²SCAN+rVV10_energy_above_this_one_eV_a_cell": 0.68, "added_atoms": "4 I bonded to 1 Ge. Broken bonds of the surface's own: 2. New ones: 2."}]}, "structure": {"about": "Relaxed in r²SCAN+rVV10, in Cartesian Å, and without its 48 deepest atoms.", "cell": [[11.313, 0.0, 0.0], [0.0, 11.313, 0.0], [0.0, 0.0, 29.0]], "added": ["I 8.79 2.85 13.59", "I 2.52 2.81 13.59", "I 5.60 5.95 13.59", "I 5.71 11.02 13.59"], "others": ["Ge 2.46 8.91 11.73", "Ge 8.85 8.06 11.73", "Ge 3.36 2.26 11.26", "Ge 7.95 3.39 11.26", "Ge 6.19 5.21 11.23", "Ge 5.13 0.45 11.23", "Ge 10.62 6.44 10.91", "Ge 0.70 10.53 10.91", "Ge 9.85 9.73 10.11", "Ge 1.46 7.24 10.11", "Ge 4.07 9.88 10.04", "Ge 7.24 7.09 10.04", "Ge 4.30 4.18 10.03", "Ge 7.01 1.48 10.03", "Ge 9.84 4.32 9.99", "Ge 1.47 1.34 9.99", "Ge 5.66 8.48 8.75", "Ge 2.81 5.67 8.73", "Ge 8.50 11.30 8.73", "Ge 0.00 2.83 8.68", "Ge 11.31 8.49 8.51", "Ge 5.66 2.83 8.48", "Ge 8.46 5.69 8.44", "Ge 2.85 11.28 8.44"]}, "run_times": ["r²SCAN+rVV10 relaxation of the starting surface in our DFT code, with other functionals' single points (72 atoms): 644 s on 16 vCPUs (AMD EPYC).", "r²SCAN+rVV10 relaxations of a gas in our DFT code, with other functionals' single points, 7 runs (1 to 3 atoms): 29 to 745 s each on 8 vCPUs (AMD EPYC).", "r²SCAN+rVV10 relaxations with the treatment undone, in our DFT code (72 atoms): 373 s on 16 vCPUs (Intel Xeon 6975P-C).", "r²SCAN+rVV10 relaxations of the surfaces that products leave behind, in our DFT code, with other functionals' single points, 2 runs (71 to 74 atoms): 2,861 to 20,919 s each on 16 vCPUs (AMD EPYC, Intel Xeon Platinum 8488C).", "HSE06 single points in our DFT code, from r²SCAN+rVV10's states (71 atoms): 132 s on one H200.", "basin hopping on the learned potentials PET-MAD-XS and PET-MAD-S (1.6), 2 runs (76 atoms): 758 to 947 s each on 16 vCPUs (AMD EPYC).", "r²SCAN+rVV10 relaxations of a coverage's candidates in our DFT code, with other functionals' single points, 2 runs (76 atoms): 1,076 to 5,897 s each on 16 vCPUs (AMD EPYC, Intel Xeon).", "relaxations with a learned potential, and not DFT, 2 runs (76 atoms): 1 s each on one shared H100.", "HSE06 single points in our DFT code, from r²SCAN+rVV10's states (73 atoms): 154 s on one H100.", "a look for atoms to remove, on the learned potential PET-MAD-S (1.6): 28 s on 16 vCPUs (AMD EPYC)."]}